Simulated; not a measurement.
{"formula": "Cu2HgSiSe4", "space_group": "Pmn2_1", "property": "lattice thermal conductivity", "of": {"temperature_K": 300}, "method": {"name": "the phonons' Boltzmann equation with three-phonon, four-phonon and isotope scattering, and wave-like tunnelling between branches, on forces from r²SCAN", "program": "The DFT code, phono3py 4.13 and FourPhonon 1.3, with our own scripts for the force constants", "known_error": "In our test of r²SCAN near 300 K on 7 crystals with such strongly damped phonons, it was typically a factor of 1.4 from the measured value, and mostly too low."}, "notes": ["The crystal is taken as perfectly ordered, and any mixing of its elements on one kind of site, as in a solid solution, would usually lower the conductivity, and greatly if their masses differ widely.", "The conductivity is a mean over directions, for the perfect lattice as it is at 0 K, whether or not that survives to this temperature.", "The force constants were fitted to the forces in 86 randomly displaced supercells, with Born charges found by perturbation theory with r²SCAN.", "The strongest bonds set the cubic forces' share, which says little of a loosely held atom.", "The carriers' medians are weighted by the heat that each mode carries, and that of the free path needn't be the product of the other two. These medians follow whichever modes still carry the heat, so more scattering can raise them.", "Branches are counted from the lowest at each wavevector.", "The phonons' mesh has 441 wavevectors, and a listed mode's share of the heat is that of all its equivalent wavevectors together. The modes nearest Γ also stand for the longer waves that the mesh misses, so their shares, and those of the lowest frequencies, depend on the mesh. The four-phonon rates are sampled at random, so the lifetime and share of a mode that is scattered mostly that way can be far off.", "Tunnelling between branches is in the conductivity, and is left out of the shares of the heat and of the medians.", "The grains' walls are taken to scatter every phonon. The values by axis within one grain have the bulk crystal's tunnelling.", "An element's sites are numbered in the order in which the structure lists them.", "Wavevectors q are in the reciprocal axes of the conventional cell.", "The values leave out spin–orbit coupling.", "The remaining notes are on the crystal's structure and ground state.", "r²SCAN puts Cu's and Ag's filled d levels too high, so such a compound's gap is typically 0.6 to 1.1 eV too narrow, and can close."], "caution": "Some of these results are doubtful; see the notes after them.", "structure": {"cell": {"a": 8.035, "b": 6.81, "c": 6.589}, "sites": [["Cu", "4b", 0.2517, 0.1738, 0], ["Hg", "2a", 0, 0.6493, 0.002], ["Si", "2a", 0, 0.3214, 0.4939], ["Se", "2a", 0, 0.2886, 0.8426], ["Se", "2a", 0, 0.6492, 0.4066], ["Se", "4b", 0.2268, 0.1574, 0.3642]], "relaxed_in": "r²SCAN", "starting_structure": "a calculated one from the Materials Project"}, "values": {"conductivity_W_per_m_K": 1.1, "conductivity_by_axis_W_per_m_K": {"a": 1.3, "b": 1.1, "c": 0.97}, "isotopically_pure_conductivity_W_per_m_K": 1.1, "conductivity_in_100_nm_grains_W_per_m_K": 0.69, "conductivity_by_axis_within_one_100_nm_grain_W_per_m_K": {"a": 0.85, "b": 0.57, "c": 0.65}, "frequency_below_which_heat_is_carried_in_100_nm_grains_cm-1": {"50%": 29, "90%": 102}, "percent_of_heat_by_the_lowest_three_branches_in_100_nm_grains": 58, "lattice_thermal_diffusivity_mm2_per_s": 0.65, "isochoric_heat_capacity_MJ_per_m3_K": 1.72, "heat_carriers": {"median_free_path_nm": 64, "median_speed_km_per_s": 1.7, "median_lifetime_ps": 37, "percent_of_heat_capacity_that_carries_half_the_heat": 0.2}, "frequency_below_which_heat_is_carried_cm-1": {"50%": 22, "90%": 71}, "percent_of_heat_by_frequency_cm-1": {"0 to 20": 46, "20 to 40": 32, "40 to 60": 6, "60 to 80": 7, "80 to 100": 2, "100 to 120": 3, "over 120": 3}, "percent_of_heat_by_branch": {"1": 32, "2": 33, "3": 10, "4": 4, "5": 0, "6": 1, "7 to 48": 21}, "modes_that_carry_the_most_heat": [{"branch": 2, "at": "q = (1/7, 0, 0)", "equivalent_wavevectors": 2, "frequency_cm-1": 12, "speed_km_per_s": 1.9, "lifetime_ps": 200, "percent_of_heat": 6.6}, {"branch": 1, "at": "q = (0, 1/7, 0)", "equivalent_wavevectors": 2, "frequency_cm-1": 13, "speed_km_per_s": 1.8, "lifetime_ps": 180, "percent_of_heat": 6.3}, {"branch": 1, "at": "q = (0, 0, 1/9)", "equivalent_wavevectors": 2, "frequency_cm-1": 10, "speed_km_per_s": 1.7, "lifetime_ps": 220, "percent_of_heat": 5.1}, {"branch": 2, "at": "q = (1/7, 1/7, 0)", "equivalent_wavevectors": 4, "frequency_cm-1": 17, "speed_km_per_s": 1.7, "lifetime_ps": 93, "percent_of_heat": 4.8}, {"branch": 3, "at": "q = (0, 1/7, 0)", "equivalent_wavevectors": 2, "frequency_cm-1": 26, "speed_km_per_s": 3.2, "lifetime_ps": 40, "percent_of_heat": 4.7}, {"branch": 1, "at": "q = (1/7, 0, 0)", "equivalent_wavevectors": 2, "frequency_cm-1": 12, "speed_km_per_s": 1.9, "lifetime_ps": 120, "percent_of_heat": 3.9}, {"branch": 2, "at": "q = (1/7, 1/7, 1/9)", "equivalent_wavevectors": 8, "frequency_cm-1": 22, "speed_km_per_s": 1.8, "lifetime_ps": 32, "percent_of_heat": 3.1}, {"branch": 2, "at": "q = (0, 1/7, 1/9)", "equivalent_wavevectors": 4, "frequency_cm-1": 20, "speed_km_per_s": 2.0, "lifetime_ps": 43, "percent_of_heat": 3.0}], "heat_capacity_weighted_anharmonic_linewidth_percent_of_frequency": 4.2, "cubic_forces_at_classical_thermal_displacements_percent_of_harmonic": 22, "four_phonon_percent_of_heat_carrying_phonons_scattering": 28, "tunnelling_percent_of_conductivity": 10}, "ground_state": {"method": "r²SCAN", "program": "dft", "energy_above_hull_meV_per_atom": 0, "magnetic_order": "none"}, "notes_on_the_results": {"notes": ["The conductivity would be 50% higher without four-phonon scattering, and unchanged in the relaxation-time approximation.", "Our own correction for the longest sound waves, which phono3py's mesh samples poorly, gives 20% of the conductivity.", "Tunnelling isn't calculated again for the mean values without four-phonon scattering, with one isotope of each element and in grains, but is held at 0.11 W/(m K).", "By the fitted force constants, the lowest optical mode at Γ is 27 cm⁻¹, moving the atoms mostly along a, with 79% of its kinetic energy on Hg and 18% on Se (17% on Se3); and the lowest mode of the waves that double the cell, at q = (0, 1/2, 0), is 26 cm⁻¹, moving the atoms mostly along a, with 70% of its kinetic energy on Hg and 22% on Se (15% on Se3). Under 40 cm⁻¹ the fit can be off by tens of cm⁻¹, and can hide a weak instability.", "At 300 K its phonons are strongly damped. Heat then also shifts their frequencies, which is left out, and can change the value by a third or more.", "A separate calculation of its harmonic spectrum, by frozen waves, found no imaginary mode at its own wavevectors."]}, "run_times": {"this_property": ["Drawing of randomly displaced supercells: 2 s on 4 vCPUs (AMD EPYC).", "r²SCAN single point, 90 runs: from 31 s (48 atoms, 18 k-points) to 2.0 min (80 atoms, 36 k-points) on 16 vCPUs (AMD EPYC), summing to 96 min.", "r²SCAN DFPT permittivity and Born charges with their ground state (16 atoms, 120 k-points, further k-points of its own for the field's response): 2.0 min on 16 vCPUs (AMD EPYC).", "phono3py and FourPhonon, phonon Boltzmann transport with three-phonon scattering and randomly sampled four-phonon processes, after a fit of force constants to given forces (16 atoms, 441 three-phonon q-points): 2.8 min on 16 vCPUs (Intel Xeon).", "Together these used 27 vCPU-hours."]}}